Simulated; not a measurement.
{"formula": "Sr2CuO2Br2", "space_group": "I4/mmm", "property": "lattice thermal conductivity", "of": {"temperature_K": 600}, "method": {"name": "the phonons' Boltzmann equation with three-phonon, four-phonon and isotope scattering but none by spins, and wave-like tunnelling between branches, on forces from r²SCAN+rVV10", "program": "The DFT code, phono3py 4.13 and FourPhonon 1.3, with our own scripts for the force constants", "known_error": "In our test of r²SCAN+rVV10 near 300 K on 14 crystals of layers or chains, and none of molecules, it was typically a factor of 1.4 from the measured value, and mostly too high. None of those was a metal or a magnet, or held hydrogen."}, "notes": ["The crystal is taken as perfectly ordered, and any mixing of its elements on one kind of site, as in a solid solution, would usually lower the conductivity, and greatly if their masses differ widely.", "The conductivity is a mean over directions, for the perfect lattice as it is at 0 K, whether or not that survives to this temperature.", "The force constants were fitted to the forces in 50 randomly displaced supercells, with Born charges found by perturbation theory with PBEsol+U, on the crystal as relaxed in that, with a U of 7 eV on Cu.", "Across weak bonds the value is the least sure: in three layered crystals, other random supercells moved it by 11 to 24%, and the ratio of the best direction to the worst by up to 37%.", "The strongest bonds set the cubic forces' share, which says little of a loosely held atom.", "The carriers' medians are weighted by the heat that each mode carries, and that of the free path needn't be the product of the other two. These medians follow whichever modes still carry the heat, so more scattering can raise them.", "The carriers' speed along a direction is only its part that way, and the figures that name no direction are of the mean.", "Branches are counted from the lowest at each wavevector.", "The phonons' mesh has 1,734 wavevectors, and a listed mode's share of the heat is that of all its equivalent wavevectors together. The modes nearest Γ also stand for the longer waves that the mesh misses, so their shares, and those of the lowest frequencies, depend on the mesh.", "Tunnelling between branches is in the conductivity, and is left out of the shares of the heat and of the medians.", "The heat capacity and the diffusivity too are the vibrations' alone.", "Wavevectors q are in the reciprocal axes of the conventional cell.", "The remaining notes are on the crystal's structure and ground state.", "Without a U, the gap in r²SCAN+rVV10 of a compound with moments on an open d shell can be several times too narrow.", "r²SCAN+rVV10 can choose the wrong magnetic order, or give one to a crystal that really has none."], "caution": "Some of these results are doubtful; see the notes after them.", "structure": {"cell": {"a": 3.97, "c": 17.243}, "sites": [["Sr", "4e", 0, 0, 0.4033], ["Cu", "2a", 0, 0, 0], ["O", "4c", 0, 0.5, 0], ["Br", "4e", 0, 0, 0.1776]], "relaxed_in": "r²SCAN+rVV10", "starting_structure": "a calculated one from the Materials Project"}, "values": {"conductivity_W_per_m_K": 2.0, "conductivity_by_axis_W_per_m_K": {"a": 2.6, "b": 2.6, "c": 0.58}, "isotopically_pure_conductivity_W_per_m_K": 2.0, "conductivity_in_100_nm_grains_W_per_m_K": 1.7, "conductivity_by_axis_within_one_100_nm_grain_W_per_m_K": {"a": 2.3, "b": 2.3, "c": 0.51}, "frequency_below_which_heat_is_carried_in_100_nm_grains_cm-1": {"50%": 76, "90%": 255}, "percent_of_heat_by_the_lowest_three_branches_in_100_nm_grains": 56, "lattice_thermal_diffusivity_mm2_per_s": 0.94, "isochoric_heat_capacity_MJ_per_m3_K": 2.08, "heat_carriers": {"median_free_path_nm": 6.2, "median_speed_km_per_s": 2.3, "median_lifetime_ps": 2.7, "percent_of_heat_capacity_that_carries_half_the_heat": 2.9}, "heat_carriers_along_the_best_direction": {"median_speed_km_per_s": 2.0, "median_lifetime_ps": 2.7, "percent_of_heat_capacity_that_carries_half_the_heat": 2.0}, "heat_carriers_along_the_worst_direction": {"median_speed_km_per_s": 0.99, "median_lifetime_ps": 3.2, "percent_of_heat_capacity_that_carries_half_the_heat": 1.0}, "frequency_below_which_heat_is_carried_cm-1": {"50%": 67, "90%": 229}, "percent_of_heat_by_frequency_cm-1": {"0 to 50": 37, "50 to 100": 33, "100 to 150": 13, "150 to 200": 5, "200 to 250": 4, "250 to 300": 2, "300 to 350": 2, "350 to 400": 1, "over 400": 4}, "percent_of_heat_by_branch": {"1": 18, "2": 21, "3": 22, "4": 5, "5": 5, "6": 3, "7 to 21": 26}, "modes_that_carry_the_most_heat": [{"branch": 3, "at": "q = (1/17, 0, 0)", "equivalent_wavevectors": 4, "frequency_cm-1": 25, "speed_km_per_s": 5.0, "lifetime_ps": 23, "percent_of_heat": 3.8}, {"branch": 2, "at": "q = (1/17, 0, 0)", "equivalent_wavevectors": 4, "frequency_cm-1": 18, "speed_km_per_s": 3.5, "lifetime_ps": 38, "percent_of_heat": 3.0}, {"branch": 3, "at": "q = (1/17, 0, 1/3)", "equivalent_wavevectors": 8, "frequency_cm-1": 31, "speed_km_per_s": 4.4, "lifetime_ps": 8.5, "percent_of_heat": 2.3}, {"branch": 2, "at": "q = (1/17, 0, 1/3)", "equivalent_wavevectors": 8, "frequency_cm-1": 23, "speed_km_per_s": 3.0, "lifetime_ps": 13, "percent_of_heat": 1.6}, {"branch": 3, "at": "q = (1/17, 1/17, 1/3)", "equivalent_wavevectors": 8, "frequency_cm-1": 42, "speed_km_per_s": 4.8, "lifetime_ps": 5.8, "percent_of_heat": 1.6}, {"branch": 3, "at": "q = (2/17, 1/17, 1/3)", "equivalent_wavevectors": 16, "frequency_cm-1": 60, "speed_km_per_s": 4.3, "lifetime_ps": 4.1, "percent_of_heat": 1.4}, {"branch": 3, "at": "q = (1/17, 1/17, 0)", "equivalent_wavevectors": 4, "frequency_cm-1": 38, "speed_km_per_s": 5.2, "lifetime_ps": 8.7, "percent_of_heat": 1.4}, {"branch": 1, "at": "q = (1/17, 0, 0)", "equivalent_wavevectors": 4, "frequency_cm-1": 11, "speed_km_per_s": 2.3, "lifetime_ps": 32, "percent_of_heat": 1.1}], "heat_capacity_weighted_anharmonic_linewidth_percent_of_frequency": 5.9, "cubic_forces_at_classical_thermal_displacements_percent_of_harmonic": 25, "four_phonon_percent_of_heat_carrying_phonons_scattering": 13, "tunnelling_percent_of_conductivity": 9}, "ground_state": {"method": "r²SCAN+rVV10", "program": "dft", "energy_above_hull_meV_per_atom": 0, "magnetic_order": "antiferromagnetic"}, "notes_on_the_results": {"notes": ["The forces are those of the antiferromagnetic state that was calculated, at 0 K. Its spins then have less symmetry than the crystal, so the fit averages the force constants over their domains, and misses the harmonic forces by 0.9%. Heat that the spins carry is left out, and so is their scattering of phonons. That scattering would lower the lattice's part, above all where the spins are disordered. In our test at 300 K, MnF₂, MnO and MnTe, and NiO and Fe₂O₃ with a U, came out at 0.7 to 1.4 times their measured conductivities, but Cr₂O₃ at 3.4 times.", "The conductivity would be 16% higher without four-phonon scattering, and 1% lower in the relaxation-time approximation.", "Our own correction for the longest sound waves, which phono3py's mesh samples poorly, gives 7% of the conductivity.", "The grains' walls are taken to scatter every phonon. The conductivity in grains includes 0.18 W/(m K) of tunnelling, which was calculated again with the walls' scattering added to the modes' widths. The values by axis within one grain include tunnelling.", "Tunnelling isn't calculated again for the mean values without four-phonon scattering and with one isotope of each element, but is held at 0.18 W/(m K).", "By the fitted force constants, the lowest optical mode at Γ is 77 cm⁻¹, moving the atoms mostly perpendicular to c, with 59% of its kinetic energy on Br and 41% on Sr; and the lowest mode of the waves that double the cell, at the zone-boundary point q = (0, 0, 1), is 33 cm⁻¹, with 47% of its kinetic energy on Sr, 26% on Br and 18% on Cu. Under 40 cm⁻¹ the fit can be off by tens of cm⁻¹, and can hide a weak instability. A mode can be low because its atoms are heavy, so these shares needn't show which atom is held most loosely.", "At 600 K its phonons are strongly damped. Heat then also shifts their frequencies, which is left out, and can change the value by a third or more.", "A separate calculation of its harmonic spectrum, by frozen waves, found no imaginary mode at its own wavevectors."]}, "run_times": {"this_property": ["Drawing of randomly displaced supercells: 1 s on 4 vCPUs (AMD EPYC).", "r²SCAN+rVV10 single point, 54 runs (spin-polarised): from 17 s (42 atoms, 2×2×2 k-mesh) to 1.7 min (70 atoms, 12 k-points) on 16 vCPUs (AMD EPYC), summing to 28 min.", "PBEsol+U single point, 5 runs (14 atoms, spin-polarised): from 7 s (24 k-points, light settings) to 22 s (192 k-points) on 4 vCPUs (AMD EPYC), summing to 59 s.", "PBEsol+U search for the lowest filling of the orbitals, 2 runs (14 atoms, 15 k-points, spin-polarised, light settings): 6 s each on 4 vCPUs (AMD EPYC).", "PBEsol+U relaxation, 2 runs (14 atoms, spin-polarised): 14 s (189 k-points, 2 steps) and 17 s (75 k-points, 6 steps) on 16 vCPUs (AMD EPYC).", "PBEsol+U single point with band energies, 2 runs (14 atoms, 189 k-points, spin-polarised): 14 s (bands at 35 k-points) and 21 s (bands at 101 k-points) on 16 vCPUs (AMD EPYC).", "PBEsol+U DFPT permittivity and Born charges with their ground state (14 atoms, 120 k-points, 640-point k-mesh for the field's response in a reduced basis, spin-polarised): 6.5 min on 16 vCPUs (AMD EPYC).", "phono3py and FourPhonon, phonon Boltzmann transport with three-phonon scattering and randomly sampled four-phonon processes, after a fit of force constants to given forces (7 atoms, 1,734 three-phonon q-points): 2.8 min on 16 vCPUs (Intel Xeon).", "Together these used 10 vCPU-hours."]}}